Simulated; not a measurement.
{"formula": "C", "crystal": "diamond", "space_group": "Fd-3m", "property": "how much a point defect lowers the lattice thermal conductivity", "of": {"defect": "Mg between the atoms", "charge": 2, "unpaired_electrons": 0, "masses_amu": {"Mg": 24.3}, "1e20_per_cm3_as_percent_of_the_atoms": 0.056}, "series": ["Defects between the atoms in diamond, at a charge of +2, as scatterers of heat", "Mg between the atoms in diamond, at each charge, as a scatterer of heat", "Mg between the atoms in different crystals, at a charge of +2, as a scatterer of heat"], "method": {"programs": "VASP 6.6.1 for the forces, phono3py 4.13 for three-phonon scattering and the Boltzmann equation, FourPhonon 1.3 for four-phonon scattering, and our own scripts for the sum over the three lowest branches, isotope scattering (by Tamura's formula), relaxations, force constants and T-matrix", "steps": ["The defect's spin and starting structure were taken from a separate search of ours in VASP, among several structures. By that search's energies in r²SCAN, set against HSE06's band edges, this is its stable charge for Fermi levels from 0 to 2.26 eV above the valence-band top, in a gap of 5.3 eV.", "It was relaxed in r²SCAN in supercells of 64 and 216 sites, and from r²SCAN's structure in HSE06 and in PBEsol in 64, each at that method's own lattice constants, in a uniform background charge. Since one k-point can distort a defect in the small supercell, r²SCAN relaxed it there with 4 symmetric ones, and the force that one alone then leaves was taken out of the other two methods' relaxations. Its distances and stretching constants are given for the large supercell in r²SCAN, and for the small one in the other two.", "In each of those, force constants were calculated for the guest and its first neighbours, and for any far-moved or spin-bearing atoms and their neighbours, by moves of ±0.02 Å, with symmetry used for equivalent atoms. HSE06 and PBEsol take the change from the small supercell to the large one from r²SCAN. Further out, to about 7 Å, the change in the force constants comes from the defect's strain and the pure crystal's third-order constants.", "Each phonon's rate of scattering is the T-matrix's, which holds to all orders for one defect in an endless crystal (after Mingo and others, 2010). It's averaged over the defect's orientations, multiplied by the concentration, and added to the phonon's other rates. A rate that is given for a frequency is a weighted mean over the phonons within about 12% of it, each scaled to it as the fourth power (or within about 20% and as the square, for the pure crystal's). So near a sharp resonance it can be far from the rate at that very frequency. Mass and bonds interfere, so their separate parts don't add up to the whole. A resonance here is a frequency at which one scattering channel's phase shift rises through an odd multiple of π/2, where that channel scatters as strongly as it can. It may be sharp or very broad, and is counted only if the shift goes on by at least 0.1π before it falls back. The shifts are found with the crystal's spectrum smoothed over about 0.2% of its highest frequency, so a resonance that needs a sharper feature of that spectrum, such as a flat band's edge, isn't counted. In 200 tests on coarser grids of frequencies and wavevectors, 96% gave the same result within 3%. In the others the lowest resonance moved by up to 60%, or was found on only one grid.", "The pure crystal was relaxed in each method, at 0 K and with no thermal expansion. HSE06's was relaxed in r²SCAN with the hybrid's change in the forces and stress added, as found in a supercell of 64 atoms.", "Its harmonic force constants come from moving each atom by ±0.02 Å, in r²SCAN in a supercell of 216 atoms. HSE06's and PBEsol's are those, plus the method's own difference from r²SCAN in 64 atoms. Each supercell has one k-point, away from Γ, and a cutoff of 420 eV.", "Its third- and fourth-order constants were fitted to the forces in small, randomly shaken supercells, in r²SCAN and in PBEsol. HSE06 has no fit of its own. It takes r²SCAN's, with the third order multiplied by 1.06, the ratio of the two methods' cubic forces in one shaken supercell.", "The conductivity is the lattice's alone, with three-phonon, four-phonon and natural isotope scattering, and is a mean over directions unless one is named. Relaxation times were summed over a mesh of 29,791 wavevectors, except in the three lowest branches, which our own script summed over 6,000 distinct ones that crowd towards Γ. There the three- and four-phonon rates are interpolated, with the three-phonon ones near Γ calculated on meshes two and four times as fine. For longer waves than were calculated, both are taken to fall as the square of the frequency. What the full solution of the Boltzmann equation adds to the relaxation times' result was taken from a mesh of 9,261 wavevectors, and the tunnelling between branches was added."], "known_error": "This method missed our pass mark against measurements at 300 K. For 11 impurities that give few free carriers, r²SCAN's added thermal resistivity is typically off by a factor of 1.6, either way, where the mark was 1.5. The worst three are off by 2.5 to 3, and the conductivity itself typically by 22%. Of 21 pairs of their samples that differ clearly, 15 are in the right order. A twelfth impurity gave no result. No interstitial is in that check. It's much worse for dopants that give free carriers. For five in Si, 3C-SiC and GaN, the measured added resistivity is typically four times r²SCAN's, and can be far more, probably because the carriers' own scattering is left out. So these values aren't those of a crystal with that many free carriers. The change in the force constants is cut off beyond the nearest atoms, in every method alike. Against r²SCAN's own forces for a frozen sound wave, on ten dopants, that put the bonds' part of the scattering off by about 10% in the middle of the acoustic band, and by a typical factor of 1.5 (2.7 at worst) at the lowest frequencies tested, either way. Against published calculations of 12 defects, r²SCAN's added resistivity is within 40% for nine. For three shallow dopants it's about two to four times smaller than theirs, which we haven't explained."}, "results": {"r²SCAN": {"mean_conductivity_at_300_K_without_free_carriers_W_per_m_K": {"pure": 2250, "1e17 per cm³": 2230, "1e18 per cm³": 2050, "1e19 per cm³": 1290, "1e20 per cm³": 490, "1e21 per cm³": 177}, "defects_per_cm3_that_lower_it_by": {"a tenth": 1.2e+18, "half": 1.5e+19}, "with_1e20_defects_per_cm3": {"fall_at_300_K_percent": 78, "added_thermal_resistivity_at_300_K_m_K_per_kW": 1.6, "conductivity_at_300_K_with_part_of_the_scattering_W_per_m_K": {"the change of the bonds alone, as if the guest had no mass": 572}, "other_conductivities_W_per_m_K": {"at 200 K": {"pure": 4770, "with_defects": 974}, "at 400 K": {"pure": 1540, "with_defects": 379}, "at 600 K": {"pure": 964, "with_defects": 316}, "with boundaries that limit free paths to 20 nm, at 300 K": {"pure": 77.9, "with_defects": 54.0}, "with boundaries that limit free paths to 100 nm, at 300 K": {"pure": 314, "with_defects": 122}, "with boundaries that limit free paths to 1000 nm, at 300 K": {"pure": 1220, "with_defects": 228}}, "below_which_half_of_the_heat_is_carried_by_relaxation_times_at_300_K": {"frequency_THz": {"pure": 14}, "free_path_nm": {"pure": 500}}, "mean_scattering_rates_of_phonons_at_300_K_per_ns": {"4 THz": {"by_the_defects": 1.4, "by_their_bonds_alone": 1.1, "in_the_pure_crystal": 4.3}, "6 THz": {"by_the_defects": 9.7, "by_their_bonds_alone": 6.5, "in_the_pure_crystal": 8.7}, "8 THz": {"by_the_defects": 55, "by_their_bonds_alone": 25, "in_the_pure_crystal": 13}, "12 THz": {"by_the_defects": 380, "by_their_bonds_alone": 150, "in_the_pure_crystal": 19}, "16 THz": {"by_the_defects": 170, "by_their_bonds_alone": 190, "in_the_pure_crystal": 21}, "24 THz": {"by_the_defects": 250, "by_their_bonds_alone": 280, "in_the_pure_crystal": 40}}}, "lowest_resonance": {"frequency_THz": 11}, "the_guest's_neighbours": [{"to": "4 C", "distance_Å": 1.74, "stretching_constant_eV_per_Å2": 31.5}, {"to": "6 C", "distance_Å": 1.92, "stretching_constant_eV_per_Å2": 14.7}], "principal_stiffnesses_against_moving_that_atom_alone_eV_per_Å2": {"Mg": [58.9, 58.9, 58.9]}}, "HSE06": {"mean_conductivity_at_300_K_without_free_carriers_W_per_m_K": {"pure": 2510, "1e17 per cm³": 2490, "1e18 per cm³": 2300, "1e19 per cm³": 1480, "1e20 per cm³": 588, "1e21 per cm³": 213}, "defects_per_cm3_that_lower_it_by": {"a tenth": 1.2e+18, "half": 1.6e+19}, "with_1e20_defects_per_cm3": {"fall_at_300_K_percent": 77, "added_thermal_resistivity_at_300_K_m_K_per_kW": 1.3, "conductivity_at_300_K_with_part_of_the_scattering_W_per_m_K": {"the change of the bonds alone, as if the guest had no mass": 709}, "other_conductivities_W_per_m_K": {"at 200 K": {"pure": 5440, "with_defects": 1180}, "at 400 K": {"pure": 1700, "with_defects": 444}, "at 600 K": {"pure": 1060, "with_defects": 362}, "with boundaries that limit free paths to 20 nm, at 300 K": {"pure": 79.3, "with_defects": 56.4}, "with boundaries that limit free paths to 100 nm, at 300 K": {"pure": 323, "with_defects": 132}, "with boundaries that limit free paths to 1000 nm, at 300 K": {"pure": 1300, "with_defects": 258}}, "below_which_half_of_the_heat_is_carried_by_relaxation_times_at_300_K": {"frequency_THz": {"pure": 14}, "free_path_nm": {"pure": 580}}, "mean_scattering_rates_of_phonons_at_300_K_per_ns": {"4 THz": {"by_the_defects": 0.99, "by_their_bonds_alone": 0.73, "in_the_pure_crystal": 3.3}, "6 THz": {"by_the_defects": 6.6, "by_their_bonds_alone": 4.2, "in_the_pure_crystal": 6.9}, "8 THz": {"by_the_defects": 34, "by_their_bonds_alone": 16, "in_the_pure_crystal": 11}, "12 THz": {"by_the_defects": 390, "by_their_bonds_alone": 96, "in_the_pure_crystal": 17}, "16 THz": {"by_the_defects": 150, "by_their_bonds_alone": 160, "in_the_pure_crystal": 19}, "24 THz": {"by_the_defects": 250, "by_their_bonds_alone": 270, "in_the_pure_crystal": 38}}}, "lowest_resonance": {"frequency_THz": 12}, "the_guest's_neighbours": [{"to": "4 C", "distance_Å": 1.72, "stretching_constant_eV_per_Å2": 33.1}, {"to": "6 C", "distance_Å": 1.9, "stretching_constant_eV_per_Å2": 15.8}], "principal_stiffnesses_against_moving_that_atom_alone_eV_per_Å2": {"Mg": [60.8, 60.8, 60.8]}}, "PBEsol": {"mean_conductivity_at_300_K_without_free_carriers_W_per_m_K": {"pure": 2220, "1e17 per cm³": 2200, "1e18 per cm³": 2030, "1e19 per cm³": 1290, "1e20 per cm³": 490, "1e21 per cm³": 174}, "defects_per_cm3_that_lower_it_by": {"a tenth": 1.2e+18, "half": 1.5e+19}, "with_1e20_defects_per_cm3": {"fall_at_300_K_percent": 78, "added_thermal_resistivity_at_300_K_m_K_per_kW": 1.6, "conductivity_at_300_K_with_part_of_the_scattering_W_per_m_K": {"the change of the bonds alone, as if the guest had no mass": 572}, "other_conductivities_W_per_m_K": {"at 200 K": {"pure": 4770, "with_defects": 969}, "at 400 K": {"pure": 1510, "with_defects": 380}, "at 600 K": {"pure": 934, "with_defects": 315}, "with boundaries that limit free paths to 20 nm, at 300 K": {"pure": 79.5, "with_defects": 55.2}, "with boundaries that limit free paths to 100 nm, at 300 K": {"pure": 319, "with_defects": 124}, "with boundaries that limit free paths to 1000 nm, at 300 K": {"pure": 1210, "with_defects": 230}}, "below_which_half_of_the_heat_is_carried_by_relaxation_times_at_300_K": {"frequency_THz": {"pure": 14}, "free_path_nm": {"pure": 490}}, "mean_scattering_rates_of_phonons_at_300_K_per_ns": {"4 THz": {"by_the_defects": 1.5, "by_their_bonds_alone": 1.2, "in_the_pure_crystal": 4.1}, "6 THz": {"by_the_defects": 11, "by_their_bonds_alone": 6.9, "in_the_pure_crystal": 8.2}, "8 THz": {"by_the_defects": 65, "by_their_bonds_alone": 27, "in_the_pure_crystal": 13}, "12 THz": {"by_the_defects": 340, "by_their_bonds_alone": 160, "in_the_pure_crystal": 19}, "16 THz": {"by_the_defects": 170, "by_their_bonds_alone": 190, "in_the_pure_crystal": 22}, "24 THz": {"by_the_defects": 250, "by_their_bonds_alone": 280, "in_the_pure_crystal": 42}}}, "lowest_resonance": {"frequency_THz": 11}, "the_guest's_neighbours": [{"to": "4 C", "distance_Å": 1.73, "stretching_constant_eV_per_Å2": 31.7}, {"to": "6 C", "distance_Å": 1.91, "stretching_constant_eV_per_Å2": 15.1}], "principal_stiffnesses_against_moving_that_atom_alone_eV_per_Å2": {"Mg": [57.9, 57.9, 57.9]}}}, "agreement": "At 300 K, 1e20 of these defects per cm³ lower the mean conductivity by 78% in r²SCAN, 77% in HSE06 and 78% in PBEsol. So the methods roughly agree on the added resistivity, whose largest value is 1.23 times the smallest. The lowest resonance is at 11 THz in r²SCAN, 12 THz in HSE06 and 11 THz in PBEsol.", "structure": {"host": {"cell_in_Å": {"r²SCAN": {"a": 3.561}, "HSE06": {"a": 3.543}, "PBEsol": {"a": 3.555}}, "sites_in_r²SCAN": [["C", "8a", 0.125, 0.125, 0.125]], "origin_choice": 2, "starting_structure": "a measured one from the Crystallography Open Database"}, "the_guest's_place_in_r²SCAN_as_fractions_of_the_cell": [0.875, 0.375, 0.875], "nearby_atoms_in_r²SCAN_in_Å_from_the_guest_with_x_along_a_and_y_in_the_plane_of_a_and_b": [["Mg", 0.0, 0.0, 0.0], ["C", 1.0, -1.0, 1.0], ["C", 1.0, 1.0, -1.0], ["C", -1.0, -1.0, -1.0], ["C", -1.0, 1.0, 1.0], ["C", 1.92, 0.0, 0.0], ["C", 0.0, 0.0, 1.92], ["C", 0.0, -1.92, 0.0], ["C", 0.0, 1.92, 0.0], ["C", 0.0, 0.0, -1.92], ["C", -1.92, 0.0, 0.0]]}, "notes": {"on all the methods": ["These values are for this defect alone, spread at random, with no clusters or precipitates. The higher concentrations may be far more than the crystal can dissolve.", "A charged defect comes with free carriers or with other defects that balance its charge, and their own scattering is left out, as is any heat that carriers conduct. For a shallow dopant, the free carriers can scatter more than the dopant does.", "Spin–orbit coupling is left out.", "In r²SCAN, the added resistivity at 1e20 per cm³ changes by 0.91% without the finest mesh of wavevectors, by relaxation times.", "In the small supercell, one k-point leaves a force of up to 0.25 eV/Å in r²SCAN on the structure that was relaxed with several. So the defect feels its periodic images strongly there, and the other methods' differences from r²SCAN are less sure.", "The pure crystal's own force constants and scattering rates were calculated once beforehand, in 65 core-hours, which the runs below leave out.", "VASP prints its BRMIX warning once in a charged cell's first, rough run, since that starts from neutral atoms' density. That one is harmless."]}, "run_times": ["r²SCAN relaxation in VASP (65 atoms): 163 s on 32 vCPUs (Intel Xeon).", "r²SCAN relaxation in VASP, 2 runs (65 to 217 atoms): 26 to 1,676 s each on 16 vCPUs (AMD EPYC).", "r²SCAN force constants in VASP, 3 runs (65 to 217 atoms): 313 to 1,841 s each on 16 vCPUs (AMD EPYC, Intel Xeon).", "the change in the force constants, and the supercell's stability, 4 runs: 2 s each on 4 vCPUs (AMD EPYC, Intel Xeon).", "the T-matrix, and the Boltzmann equation in phono3py, 3 runs: 290 to 477 s each on 16 vCPUs (AMD EPYC, Intel Xeon).", "the scattering's phase shifts, for any resonances, 3 runs: 84 to 99 s each on 16 vCPUs (AMD EPYC, Intel Xeon).", "HSE06 relaxation in VASP (65 atoms): 593 s on 16 vCPUs (AMD EPYC).", "HSE06 force constants in VASP (65 atoms): 613 s on 16 vCPUs (AMD EPYC).", "PBEsol relaxation in VASP (65 atoms): 29 s on 16 vCPUs (AMD EPYC).", "PBEsol force constants in VASP (65 atoms): 170 s on 16 vCPUs (AMD EPYC)."]}